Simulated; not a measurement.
{"formula": "MgHf2Al3", "space_group": "P6_3/mmc", "property": "magnetic moments under pressure", "method": {"name": "r²SCAN, from cells of slightly less and more volume with the shape and atoms relaxed, at 0 K", "program": "dft", "known_error": "In our tests of r²SCAN on three strongly magnetic metals, the net moment's fall with pressure was within 12% of the measured one in two of them, but three times too small in YFe₂, and in 29 crystals whose d ln m/d ln V was 1 or more, another meta-GGA found no magnetic order in half, and typically differed by a factor of two in the rest."}, "notes": ["The values leave out spin–orbit coupling."], "caution": "The crystal's structure or ground state is in some doubt; see the notes after the results.", "values": {"log_moment_slope_with_log_volume": 1.68, "hydrostatic_bulk_modulus_GPa": 111}, "structure": {"cell": {"a": 5.358, "c": 8.667}, "sites": [["Mg", "2a", 0, 0, 0], ["Hf", "4f", "1/3", "2/3", 0.0652], ["Al", "6h", 0.8271, 0.6542, 0.25]], "relaxed_in": "r²SCAN", "starting_structure": "a calculated one from the Alexandria database"}, "ground_state": {"method": "r²SCAN", "program": "dft", "energy_above_hull_meV_per_atom": 67, "magnetic_order": "ferromagnetic", "kind_of_order_is_decided_in_this_method": false}, "notes_on_the_results": {"notes": ["With 2% less and more volume (steps of 0.02 in ln V), and the shape and atoms relaxed, in the same magnetic order, the pressure changes by +2.32 and −2.14 GPa, which is a bulk modulus of 111 GPa. Each 1% of volume changes a by 0.34% and c by 0.32%.", "The integral of the spin density's size, which is 0.12 μB per atom, changes by −3.53% when squeezed and by +3.21% when stretched, so d ln m/d ln V is 1.68. The net moment changes by −0.018 and +0.015 μB per formula unit.", "The remaining notes are on the crystal's structure and ground state.", "The magnetic order is undecided, since the lowest states are too close to rank with confidence. DFT often gives a metal weak moments that the real one lacks, so this one's may not be real."]}, "run_times": {"this_property": ["r²SCAN relaxation in a fixed cell, 5 runs (12 atoms, 486 k-points, spin-polarised): from 30 s (2 steps) to 55 s (4 steps) on 16 vCPUs (Intel Xeon), summing to 3.1 min."]}}